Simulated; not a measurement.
{"series": "Ions by the loss of X from MnFX, in the gas", "what_changes": "the ligand X", "about": "These values are gathered from the members' own records, and the series may have further members that aren't given here. A pair of members is compared in the methods that have both. The methods disagree on it if two put it in opposite orders, each by more than any stated margin, and it's otherwise too close to tell if one is within that margin. Signs are counted likewise. A percentage is null where the mean size is within the margin. Agreement between methods doesn't show that they're right.", "quantities": [{"quantity": "the threshold at 0 K of dissociative attachment, with the electron on what is lost, in eV", "methods_and_checks": ["A threshold is the least energy that an electron has to bring for the parts at rest, with no barrier or resonance calculated, and a negative one means that the step gives out energy. Single points in PySCF, in a triple-zeta basis with diffuse functions (quadruple zeta for CCSD(T)), on ωB97X-D3(BJ) structures, with a shared spin–orbit shift and, unless the value is vertical, zero-point energy. A member may never have been made. Each ion has the lowest form that any start reached. Other isomers weren't searched for, and may lie lower. Thresholds of attachment aren't checked against measurements."], "members": [{"member": "e⁻ + MnCpF → MnF + Cp⁻ (X = Cp)", "ωB97M-V": 1.57, "PBE0-D3(BJ)": 1.45, "r²SCAN-D4": 1.4, "B2GP-PLYP-D3(BJ)": 1.46, "CCSD(T)": 1.58}, {"member": "e⁻ + MnF2 → MnF + F⁻ (X = F)", "ωB97M-V": 2.25, "PBE0-D3(BJ)": 2.2, "r²SCAN-D4": 2.26, "B2GP-PLYP-D3(BJ)": 2.18, "CCSD(T)": 2.25}], "agreement": {"margin": 0.05, "all methods": {"on_each_member's_sign": {"agree": 2, "disagree": 0}, "on_each_pair's_order": {"agree": 1, "disagree": 0}}, "PBE0-D3(BJ) against ωB97M-V": {"on_each_member's_sign": {"agree": 2, "disagree": 0}, "on_each_pair's_order": {"agree": 1, "disagree": 0}, "mean_difference": -0.085, "mean_absolute_difference_as_percent_of_the_mean_size": 4.5, "mean_absolute_difference_in_changes_between_members_as_percent_of_their_mean_size": 10.3}, "r²SCAN-D4 against ωB97M-V": {"on_each_member's_sign": {"agree": 2, "disagree": 0}, "on_each_pair's_order": {"agree": 1, "disagree": 0}, "mean_difference": -0.08, "mean_absolute_difference_as_percent_of_the_mean_size": 4.7, "mean_absolute_difference_in_changes_between_members_as_percent_of_their_mean_size": 26.5}, "B2GP-PLYP-D3(BJ) against ωB97M-V": {"on_each_member's_sign": {"agree": 2, "disagree": 0}, "on_each_pair's_order": {"agree": 1, "disagree": 0}, "mean_difference": -0.09, "mean_absolute_difference_as_percent_of_the_mean_size": 4.7, "mean_absolute_difference_in_changes_between_members_as_percent_of_their_mean_size": 5.9}, "CCSD(T) against ωB97M-V": {"on_each_member's_sign": {"agree": 2, "disagree": 0}, "on_each_pair's_order": {"agree": 1, "disagree": 0}, "mean_difference": 0.005, "mean_absolute_difference_as_percent_of_the_mean_size": 0.3, "mean_absolute_difference_in_changes_between_members_as_percent_of_their_mean_size": 1.5}}}, {"quantity": "the threshold at 0 K of dissociative ionisation, in eV", "methods_and_checks": ["A threshold is the least energy that an electron has to bring for the parts at rest, with no barrier or resonance calculated, and a negative one means that the step gives out energy. Single points in PySCF, in a triple-zeta basis with diffuse functions (quadruple zeta for CCSD(T)), on ωB97X-D3(BJ) structures, with a shared spin–orbit shift and, unless the value is vertical, zero-point energy. A member may never have been made. Each ion has the lowest form that any start reached. Other isomers weren't searched for, and may lie lower. The check that follows covers only the members that are marked as within it. On 16 measured thresholds of dissociative ionisation (of halomethanes, three hydrides and three carbonyls), ωB97M-V is off by a mean of 0.25 eV (2.1%), which passes the limit of 3% that was set beforehand, as do its trends."], "members": [{"member": "e⁻ + MnCpF → MnF⁺ + Cp + 2 e⁻ (X = Cp)", "ωB97M-V": 11.27, "PBE0-D3(BJ)": 11.24, "r²SCAN-D4": 11.22, "B2GP-PLYP-D3(BJ)": 11.29, "CCSD(T)": 11.44}, {"member": "e⁻ + MnF2 → MnF⁺ + F + 2 e⁻ (X = F)", "ωB97M-V": 13.51, "PBE0-D3(BJ)": 13.47, "r²SCAN-D4": 13.67, "B2GP-PLYP-D3(BJ)": 13.52, "CCSD(T)": 13.65}], "agreement": {"margin": 0.05, "all methods": {"on_each_member's_sign": {"agree": 2, "disagree": 0}, "on_each_pair's_order": {"agree": 1, "disagree": 0}}, "PBE0-D3(BJ) against ωB97M-V": {"on_each_member's_sign": {"agree": 2, "disagree": 0}, "on_each_pair's_order": {"agree": 1, "disagree": 0}, "mean_difference": -0.035, "mean_absolute_difference_as_percent_of_the_mean_size": 0.3, "mean_absolute_difference_in_changes_between_members_as_percent_of_their_mean_size": 0.4}, "r²SCAN-D4 against ωB97M-V": {"on_each_member's_sign": {"agree": 2, "disagree": 0}, "on_each_pair's_order": {"agree": 1, "disagree": 0}, "mean_difference": 0.055, "mean_absolute_difference_as_percent_of_the_mean_size": 0.8, "mean_absolute_difference_in_changes_between_members_as_percent_of_their_mean_size": 9.4}, "B2GP-PLYP-D3(BJ) against ωB97M-V": {"on_each_member's_sign": {"agree": 2, "disagree": 0}, "on_each_pair's_order": {"agree": 1, "disagree": 0}, "mean_difference": 0.015, "mean_absolute_difference_as_percent_of_the_mean_size": 0.1, "mean_absolute_difference_in_changes_between_members_as_percent_of_their_mean_size": 0.4}, "CCSD(T) against ωB97M-V": {"on_each_member's_sign": {"agree": 2, "disagree": 0}, "on_each_pair's_order": {"agree": 1, "disagree": 0}, "mean_difference": 0.155, "mean_absolute_difference_as_percent_of_the_mean_size": 1.3, "mean_absolute_difference_in_changes_between_members_as_percent_of_their_mean_size": 1.3}}}, {"quantity": "the threshold at 0 K of dissociative attachment, with the electron on what remains, in eV", "methods_and_checks": ["A threshold is the least energy that an electron has to bring for the parts at rest, with no barrier or resonance calculated, and a negative one means that the step gives out energy. Single points in PySCF, in a triple-zeta basis with diffuse functions (quadruple zeta for CCSD(T)), on ωB97X-D3(BJ) structures, with a shared spin–orbit shift and, unless the value is vertical, zero-point energy. A member may never have been made. Each ion has the lowest form that any start reached. Other isomers weren't searched for, and may lie lower. Thresholds of attachment aren't checked against measurements."], "members": [{"member": "e⁻ + MnCpF → MnF⁻ + Cp (X = Cp)", "ωB97M-V": 2.01, "PBE0-D3(BJ)": 2.15, "r²SCAN-D4": 2.15, "B2GP-PLYP-D3(BJ)": 2.13, "CCSD(T)": 2.17}, {"member": "e⁻ + MnF2 → MnF⁻ + F (X = F)", "ωB97M-V": 4.25, "PBE0-D3(BJ)": 4.39, "r²SCAN-D4": 4.6, "B2GP-PLYP-D3(BJ)": 4.36, "CCSD(T)": 4.38}], "agreement": {"margin": 0.05, "all methods": {"on_each_member's_sign": {"agree": 2, "disagree": 0}, "on_each_pair's_order": {"agree": 1, "disagree": 0}}, "PBE0-D3(BJ) against ωB97M-V": {"on_each_member's_sign": {"agree": 2, "disagree": 0}, "on_each_pair's_order": {"agree": 1, "disagree": 0}, "mean_difference": 0.14, "mean_absolute_difference_as_percent_of_the_mean_size": 4.5, "mean_absolute_difference_in_changes_between_members_as_percent_of_their_mean_size": 0.0}, "r²SCAN-D4 against ωB97M-V": {"on_each_member's_sign": {"agree": 2, "disagree": 0}, "on_each_pair's_order": {"agree": 1, "disagree": 0}, "mean_difference": 0.245, "mean_absolute_difference_as_percent_of_the_mean_size": 7.8, "mean_absolute_difference_in_changes_between_members_as_percent_of_their_mean_size": 9.4}, "B2GP-PLYP-D3(BJ) against ωB97M-V": {"on_each_member's_sign": {"agree": 2, "disagree": 0}, "on_each_pair's_order": {"agree": 1, "disagree": 0}, "mean_difference": 0.115, "mean_absolute_difference_as_percent_of_the_mean_size": 3.7, "mean_absolute_difference_in_changes_between_members_as_percent_of_their_mean_size": 0.4}, "CCSD(T) against ωB97M-V": {"on_each_member's_sign": {"agree": 2, "disagree": 0}, "on_each_pair's_order": {"agree": 1, "disagree": 0}, "mean_difference": 0.145, "mean_absolute_difference_as_percent_of_the_mean_size": 4.6, "mean_absolute_difference_in_changes_between_members_as_percent_of_their_mean_size": 1.3}}}]}